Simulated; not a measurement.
{"formula": "Tl4VF7", "space_group": "C2/m", "property": "band gap and magnetic moments under pressure", "method": {"name": "r²SCAN+U (U = 1 eV on V), from cells of slightly less and more volume with the shape and atoms relaxed, at 0 K", "program": "dft", "known_error": "In our tests of r²SCAN on nine mostly stiff crystals without moments, the gap's dE/d ln V was on average 1.0 eV from the measured one and its dE/dP 7 meV per GPa, though a soft crystal's error per GPa can be many times that, and those tests say nothing of a magnet's slopes."}, "notes": ["The slopes leave out spin–orbit coupling, which can change them.", "The remaining notes are on the crystal's structure and ground state.", "In our tests on five chlorides and bromides, the gap in r²SCAN with a U was up to 1.5 eV too narrow. We have tested no fluoride, whose gap may be several eV too narrow.", "r²SCAN+U can choose the wrong magnetic order, or give one to a crystal that really has none."], "caution": "Some of these results are doubtful; see the notes after them.", "structure": {"cell": {"a": 18.573, "b": 3.994, "c": 6.384, "beta": 100.45}, "sites": [["Tl", "4i", 0.3074, 0, 0.8122], ["Tl", "4i", 0.4123, 0, 0.3738], ["V", "2a", 0, 0, 0], ["F", "2b", 0, 0.5, 0], ["F", "4i", 0.0388, 0, 0.2979], ["F", "4i", 0.0977, 0, 0.9343], ["F", "4i", 0.2803, 0, 0.175]], "relaxed_in": "r²SCAN+U (U = 1 eV on V)", "starting_structure": "a calculated one from the Alexandria database"}, "values": {"gap_slope_with_pressure_meV_per_GPa": 6.3, "gap_slope_with_log_volume_eV": -0.16, "least_direct_gap_slope_with_log_volume_eV": -0.16, "log_moment_slope_with_log_volume": 0.02, "hydrostatic_bulk_modulus_GPa": 25.8}, "ground_state": {"method": "r²SCAN+U", "program": "dft", "energy_above_hull_meV_per_atom": 17, "band_gap_eV": 1.89, "band_gap_with_spin_orbit_eV": 1.87, "magnetic_order": "antiferromagnetic"}, "notes_on_the_results": {"notes": ["With 2% less and more volume (steps of 0.02 in ln V), and the shape and atoms relaxed, in the same magnetic order, the pressure changes by +0.56 and −0.47 GPa, which is a bulk modulus of 25.8 GPa. Each 1% of volume changes a by 0.45%, b by 0.10% and c by 0.45%, and the angles too.", "The r²SCAN+U gap changes by +3 meV when squeezed and by −3 meV when stretched, so dE/d ln V is −0.16 eV and dE/dP is 6.3 meV per GPa.", "The gap stays direct, so the least direct gap has nearly the same slope.", "The integral of the spin density's size, which is 0.17 μB per atom, changes by −0.04% when squeezed and by +0.05% when stretched, so d ln m/d ln V is 0.02.", "A slope of under 1 eV in the volume is within the method's error, so even its sign is unsure.", "The remaining notes are on the crystal's structure and ground state.", "The crystal's relaxation moved far from the starting structure."]}, "run_times": {"this_property": ["r²SCAN+U relaxation in a fixed cell, 11 runs (24 atoms, 100 k-points, spin-polarised): from 41 s (1 step) to 2.9 min (4 steps) on 16 vCPUs, summing to 20 min.", "r²SCAN+U single point with band energies, 3 runs (24 atoms, 100 k-points, bands at 53 k-points, spin-polarised): 56 to 67 s each on 16 vCPUs (Intel Xeon), summing to 3.1 min.", "Together these used 6.1 vCPU-hours."]}}